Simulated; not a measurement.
{"formula": "Mg2Sc3CrS8", "space_group": "R-3m", "property": "Bader charges", "method": {"name": "r²SCAN, with Bader's analysis of the density", "program": "our DFT code", "known_error": "In our tests on over 100 crystals, our DFT code's and VASP's mean charges of an element differed by 0.01 e in the median, and by about 0.3 e at most, in perchlorates, where our DFT code's match a calculation with all the electrons."}, "notes": ["Sites are numbered by element in the order of the structure's list, and are given only where an element's atoms differ by 0.05 e or more.", "A Bader charge is not an oxidation state: in a salt it's usually smaller, and in an alloy it also counts how the atoms share the space.", "Our own script averages the atoms' charges, and gives any maximum of the density on a bond between two like atoms of a non-metal or metalloid to those atoms.", "The remaining notes are on the crystal's structure and ground state.", "r²SCAN can choose the wrong magnetic order, or give one to a crystal that really has none."], "caution": "The crystal's structure or ground state is in some doubt; see the notes after the results.", "structure": {"cell": {"a": 7.471, "c": 18.196}, "sites": [["Mg", "6c", 0, 0, 0.3743], ["Sc", "9d", 0.5, 0, 0.5], ["Cr", "3a", 0, 0, 0], ["S", "6c", 0, 0, 0.242], ["S", "18h", 0.1523, 0.8477, 0.0817]], "relaxed_in": "r²SCAN", "starting_structure": "a calculated one from the Materials Project"}, "values": {"mean_charges_e": {"Mg": 1.68, "Sc": 1.9, "Cr": 1.46, "S": -1.31}, "charges_of_unlike_sites_e": {"S1": -1.37, "S2": -1.3}, "mean_basin_volumes_Å3": {"Mg": 6.5, "Sc": 10.0, "Cr": 10.1, "S": 30.0}}, "ground_state": {"method": "r²SCAN", "program": "our DFT code", "energy_above_hull_meV_per_atom": 21, "magnetic_order": "antiferromagnetic"}, "notes_on_the_results": {"notes": ["The remaining notes are on the crystal's structure and ground state.", "Without a U, the gap in r²SCAN of a compound with moments on an open d shell can be several times too narrow."]}, "run_times": {"this_property": ["Our DFT code, r²SCAN single point with Bader charges (28 atoms, 64 k-points, spin-polarised): 35 s on 16 vCPUs (AMD EPYC)."]}}